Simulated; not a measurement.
{"formula": "CdGeAs2", "space_group": "I-42d", "property": "sound speeds, the Debye temperature, and rough estimates of the thermal conductivity", "method": {"name": "Christoffel's equation for sound, starting from the crystal as relaxed in r²SCAN+D3", "program": "dft", "run_in": "r²SCAN+D3", "by_quantity": ["Debye temperature, longitudinal speed of sound, transverse speed of sound: r²SCAN+D3, from the elastic constants"], "in_general": "The elastic constants, from strained cells in the ground state's own method, give the speeds and the Debye temperature. Cahill's model gives the conductivity of a glass, and Slack's formula a rough one for the crystal, with no scattering calculated and the anharmonicity guessed from Poisson's ratio. In our test on 51 measured crystals, with r²SCAN's elastic constants, Slack's was typically off by a factor of 2.6, either way. The ground state's own program gives the stresses. Our own scripts fit the elastic constants to them, and apply the published formulas."}, "structure": {"cell": {"a": 5.951, "c": 11.228}, "sites": [["Cd", "4a", 0, 0, 0], ["Ge", "4b", 0, 0, 0.5], ["As", "8d", 0.2785, 0.25, 0.125]], "relaxed_in": "r²SCAN+D3", "starting_structure": "a calculated one from the Materials Project"}, "values": {"longitudinal_sound_speed_of_a_polycrystal_in_km/s": 4.35, "shear_sound_speed_of_a_polycrystal_in_km/s": 2.37, "Debye_mean_of_the_sound_speeds_in_km/s": 2.62, "highest_sound_speed_in_any_direction_in_km/s": 4.64, "lowest_sound_speed_in_any_direction_in_km/s": 1.84, "acoustic_impedance_of_a_polycrystal_in_MRayl": 24.3, "Debye_temperature_from_the_elastic_constants_in_K": 267, "least_lattice_thermal_conductivity_at_300_K_by_Cahill's_model_in_W/(m_K)": 0.56, "lattice_thermal_conductivity_at_300_K_by_Slack's_formula_in_W/(m_K)": 4.1}, "notes_on_the_results": {"notes": ["Sound, from the elastic constants by the DFT code's r²SCAN+D3: in a polycrystal 4.35 km/s lengthwise and 2.37 in shear, from a bulk modulus of 64.1 GPa, a shear modulus of 31.4 GPa and a density of 5.59 g/cm³. Its acoustic impedance is 24.3 MRayl.", "The three waves' speeds in km/s are 4.13, 2.77 and 2.69 along a; 3.87, 2.77 and 2.77 along c. Over all directions they range from 1.84 to 4.64.", "Debye temperature: 267 K, from a mean speed of 2.62 km/s, which is over the single crystal's directions and weights the slowest waves most.", "Cahill's model gives 0.56 W/(m K) at 300 K for the conductivity that its lattice would have as a glass, which is roughly the least that it could have.", "Slack's formula gives 4.1 W/(m K) at 300 K, for 8 atoms in the primitive cell and a Grüneisen parameter of 1.71, which is only guessed from Poisson's ratio, 0.29. No scattering of phonons was calculated."]}, "run_times": {"this_calculation": ["r²SCAN+D3 relaxation in a fixed cell for the elastic constants, 4 runs (8 atoms, 12×12×12 k-mesh): from 87 s to 4.5 min (both of those: 4 steps) on 16 vCPUs (AMD EPYC), summing to 10 min."]}}